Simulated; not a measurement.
{"formula": "K3LiZn2H8", "space_group": "P-3m1", "property": "Bader charges", "method": {"name": "r²SCAN, with Bader's analysis of the density", "program": "our DFT code", "known_error": "In our tests on over 100 crystals, our DFT code's and VASP's mean charges of an element differed by 0.01 e in the median, and by about 0.3 e at most, in perchlorates, where our DFT code's match a calculation with all the electrons."}, "notes": ["Sites are numbered by element in the order of the structure's list, and are given only where an element's atoms differ by 0.05 e or more.", "A Bader charge is not an oxidation state: in a salt it's usually smaller, and in an alloy it also counts how the atoms share the space.", "Our own script averages the atoms' charges, and gives any maximum of the density on a bond between two like atoms of a non-metal or metalloid to those atoms.", "The remaining notes are on the crystal's structure and ground state.", "The gap in r²SCAN is typically 20 to 30% too narrow, by our tests."], "structure": {"cell": {"a": 5.59, "c": 7.397}, "sites": [["K", "1a", 0, 0, 0], ["K", "2d", "1/3", "2/3", 0.3245], ["Li", "1b", 0, 0, 0.5], ["Zn", "2d", "1/3", "2/3", 0.7559], ["H", "2d", "1/3", "2/3", 0.972], ["H", "6i", 0.1746, 0.8254, 0.6687]], "relaxed_in": "r²SCAN", "starting_structure": "a calculated one from the Alexandria database"}, "values": {"mean_charges_e": {"K": 0.81, "Li": 0.89, "Zn": 0.62, "H": -0.57}, "charges_of_unlike_sites_e": {"H1": -0.51, "H2": -0.59}, "mean_basin_volumes_Å3": {"K": 20.9, "Li": 4.0, "Zn": 16.7, "H": 12.5}}, "ground_state": {"method": "r²SCAN", "program": "our DFT code", "energy_above_hull_meV_per_atom": 4, "magnetic_order": "none"}, "run_times": {"this_property": ["Our DFT code, r²SCAN single point with Bader charges (14 atoms, 240 k-points): 16 s on 4 vCPUs (Intel Xeon)."]}}